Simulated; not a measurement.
{"material": "amorphous Ta₇₅N₂₅", "nominal_atomic_percent": {"N": 25, "Ta": 75}, "how_its_cells_were_made": "The learned potential PET-MAD-S 1.6 cooled 6 melts of about 100 atoms (starting temperature 4400 to 4500 K) at 97 to 890 K/ps, with its pressure corrected to DFT's, to 45% of their starting temperature, and then to 300 K in a few ps. VASP, in r²SCAN at one k-point, without spin, then relaxed each glass's atoms and volume at 0 K. Springs keep nitrogen atoms from pairing while a cell is hot, so a real melt might lose that nitrogen as gas. So fast a quench leaves more disorder than a real glass has, and the composition may really crystallise or unmix.", "cell": "Number 1 of 6. One cell's values scatter about the glass's.", "atoms_in_the_cell": {"N": 25, "Ta": 75}, "structure": {"method": "A learned potential's quench, relaxed in r²SCAN by VASP.", "cubic_cell_side_angstrom": 11.499, "positions_angstrom": {"N": [[10.87, 7.74, 3.93], [9.18, 10.88, 9.95], [2.16, 5.0, 3.88], [3.22, 5.58, 0.11], [6.59, 0.27, 11.32], [3.05, 11.08, 1.33], [11.19, 11.17, 3.51], [3.98, 11.02, 9.98], [5.35, 0.26, 3.59], [8.69, 5.73, 2.22], [3.24, 6.83, 8.95], [4.54, 7.87, 5.5], [0.7, 6.35, 0.38], [9.13, 8.3, 10.69], [7.25, 3.8, 3.99], [10.45, 10.55, 1.03], [1.61, 8.78, 1.06], [2.02, 2.02, 3.1], [6.3, 3.14, 0.45], [3.99, 8.4, 11.06], [11.34, 10.56, 6.45], [0.23, 9.71, 10.17], [7.01, 7.54, 8.36], [0.88, 2.16, 10.7], [4.27, 1.91, 1.58]], "Ta": [[1.51, 4.21, 11.38], [3.28, 11.15, 6.56], [10.75, 5.74, 1.69], [8.9, 3.6, 9.48], [0.99, 9.83, 8.2], [0.44, 3.33, 8.89], [10.39, 5.33, 7.47], [6.16, 4.05, 10.01], [7.46, 11.35, 3.42], [8.03, 4.58, 0.51], [3.55, 3.54, 3.38], [6.42, 6.98, 5.13], [10.8, 5.57, 10.39], [5.51, 4.11, 5.31], [5.35, 7.24, 9.54], [0.61, 0.96, 7.2], [7.93, 1.81, 0.65], [2.19, 5.9, 1.96], [5.69, 8.81, 7.11], [1.2, 8.23, 3.25], [5.0, 6.77, 0.75], [9.95, 0.03, 5.16], [8.15, 6.37, 9.81], [0.67, 3.51, 2.86], [1.26, 10.62, 4.85], [2.14, 1.59, 0.89], [5.61, 9.75, 10.92], [4.99, 9.7, 4.4], [3.31, 0.41, 3.25], [2.19, 2.01, 5.25], [4.92, 1.66, 10.77], [8.38, 4.72, 5.66], [10.05, 0.88, 2.24], [10.57, 8.02, 9.08], [1.31, 6.77, 7.89], [7.41, 11.39, 6.7], [0.94, 10.66, 1.96], [7.77, 9.25, 9.35], [8.34, 10.45, 0.49], [8.6, 7.46, 7.0], [6.7, 2.55, 7.54], [6.17, 2.57, 2.61], [7.97, 2.07, 4.91], [6.64, 5.49, 2.87], [6.59, 5.42, 7.64], [5.16, 0.05, 8.36], [11.04, 0.19, 10.7], [2.4, 1.08, 9.47], [3.66, 9.02, 1.74], [0.29, 5.83, 4.53], [8.04, 9.31, 5.15], [2.22, 10.2, 10.96], [9.47, 2.01, 7.36], [2.55, 8.36, 5.86], [9.78, 10.59, 7.92], [11.02, 8.49, 5.91], [9.26, 3.73, 2.98], [5.43, 11.4, 1.52], [3.55, 4.8, 9.58], [10.6, 2.96, 0.32], [8.39, 7.41, 0.93], [8.99, 6.94, 3.94], [4.07, 6.68, 3.74], [4.46, 4.05, 0.89], [4.03, 6.36, 7.0], [7.74, 0.79, 9.52], [11.16, 8.49, 0.34], [9.89, 9.41, 2.9], [2.13, 7.26, 10.74], [3.85, 2.77, 7.59], [3.49, 9.09, 8.76], [6.6, 8.66, 2.49], [5.22, 1.25, 5.38], [10.88, 3.11, 5.36], [2.16, 4.55, 6.08]]}}, "density": {"method": "The volume that VASP's r²SCAN gave after the learned potential's quench.", "known_error": "Against 31 measured amorphous metals it was 3% high on average, and its root-mean-square error in a change was 9%.", "g_per_cm3": 15.2}, "resistivity": {"method": "Calculated by the Kubo–Greenwood formula, in r²SCAN without spin, by our plane-wave PAW DFT code, at 500 eV on a shifted 3×3×3 mesh. The formula's delta function is broadened to a half-width of 0.1 eV at 1/e of its height. The conductivity is averaged over the axes. The structure is VASP's relaxed one, with no thermal motion, so the temperature enters only by the Fermi function. Spin–orbit coupling, localisation beyond the cell, and a real sample's impurities, voids and surfaces are left out.", "known_error": "It narrowly missed our bar on 93 measured amorphous metals with under 40% of Mn, Fe and Co. It was about 10% low on average, and the root-mean-square error of the logarithm was 26% (32% among films), against 53% for one constant. By a split made afterwards, the 71 that are based on transition metals give 21% against 28%, with 83% of clearly different pairs in the right order, where our bar is 85%. All ten that measure over 300 µΩ cm came out at 0.4 to 0.7 of that. Only one of the 93 held nitrogen, and none was a boride or phosphide of an early transition metal.", "cautions": ["Some of these results are doubtful; see the notes after them."], "at_300_k_microohm_cm": 199.0, "at_other_broadenings_microohm_cm": {"0.05 eV": 226.0, "0.2 eV": 191.0, "0.4 eV": 183.0}, "notes_on_the_results": {"cautions": ["In this cell, the program found no broadening at which the conductivity is level at 300 K.", "Among the checked alloys that were calculated at 100 to 200 µΩ cm, one constant did as well as this method (22%), so a small difference from another such alloy may not be real."]}}, "density_of_states": {"method": "Our sums over the same levels, in r²SCAN without spin, by our plane-wave PAW DFT code, each broadened by exp(−x²/s²) with s = 0.15 eV, and counting both spins.", "known_error": "It wasn't checked against measurements. A measured Sommerfeld coefficient is larger than the bare one, by the electrons' coupling to vibrations and spins.", "at_the_fermi_level_per_ev_and_atom": 0.52}, "run_times": ["r²SCAN ground state and Kubo–Greenwood sums in our DFT code (100 atoms): 215 s on 16 vCPUs (AMD EPYC)."]}